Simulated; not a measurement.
{"formula": "ScGeSe3", "space_group": "Cmc2_1", "property": "surface energy and work function", "of": {"face": "(0 6 1)", "terminations": ["Se (out of GeSe2), with Ge at 0.61 Å, half a plane of Se at 1.56 Å, Se at 1.93 Å, Sc at 2.42 Å, GeSe (out of GeSe2) at 2.82 Å and Se at 3.29 Å beneath it as cut", "Se (out of GeSe2), with half a plane of Se at 1.29 Å, Sc at 1.83 Å, Se at 2.36 Å, GeSe (out of GeSe2) at 2.86 Å and Sc at 3.23 Å beneath it as cut"]}, "method": {"name": "r²SCAN+rVV10 on a slab", "program": "dft"}, "notes": ["The cut isn't flat, but goes round some atoms.", "The cut breaks 4.8 Ge–Se (2.47 to 3.03 Å) and 1.2 Sc–Se (2.69 Å) bonds per nm², for the two new faces together.", "The slab's two sides differ, so its energy and stress are their means, and any pair of numbers is in the order of the terminations.", "The slab is bare and stoichiometric. A learned potential (PET-OMat) chose its cut and starting positions, from which r²SCAN+rVV10 relaxed it, with its middle held."], "caution": "Some of these results are doubtful; see the notes after them.", "structure": {"cell": {"a": 3.769, "b": 18.929, "c": 6.71}, "sites": [["Sc", "4a", 0, 0.1675, 0], ["Ge", "4a", 0, 0.3552, -0.0037], ["Se", "4a", 0, 0.0808, 0.328], ["Se", "4a", 0, 0.252, 0.6777], ["Se", "4a", 0, 0.4113, 0.3296]], "relaxed_in": "r²SCAN+rVV10", "starting_structure": "a calculated one from the Alexandria database", "slab": {"atoms": 40, "thickness_A": 11.4, "surface_cell": {"a": 3.77, "b": 22.32, "gamma": 94.8}}}, "values": {"mean_surface_energy_J_per_m2": null, "work_function_eV": null}, "ground_state": {"method": "r²SCAN+rVV10", "program": "dft", "energy_above_hull_meV_per_atom": 99, "magnetic_order": "none"}, "notes_on_the_results": {"notes": ["More than 3.5 Å below the face, neighbouring atoms move 1.1 Å against each other as the slab relaxes, so it may no longer be a piece of this crystal. So its figures are unreliable, and none is given as a value."], "on_the_method": {"known_error": "None applies, since it gives no value."}}, "run_times": {"this_property": ["The learned potential PET-OMat, first guess at the structure, which DFT may not use (10 atoms): 7 s on 4 vCPUs (AMD EPYC).", "The learned potential PET-OMat, screening and relaxations of candidate slabs, 2 runs (at most 112 atoms): 2.2 min (1 face) and 5.1 min (15 faces) on 16 vCPUs (AMD EPYC).", "r²SCAN+rVV10 relaxation in a fixed cell, 2 runs (cell with vacuum): 38 s (20 atoms, 60 k-points, 4 steps) and 2.6 min (40 atoms, 20 k-points, 7 steps) on 16 vCPUs (AMD EPYC).", "r²SCAN+rVV10 single point, 4 runs: from 31 s (10 atoms, 945 k-points) to 77 s (40 atoms, 45 k-points, cell with vacuum) on 16 vCPUs (AMD EPYC), summing to 3.3 min.", "Together these used 3.7 vCPU-hours.", "These runs were for 2 cuts of its faces together."]}}